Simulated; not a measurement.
{"formula": "LiTi2O4", "space_group": "Fd-3m", "property": "relaxed structure and ground state", "method": {"name": "rVV10", "program": "VASP 6.6.1", "in_general": "The crystal is relaxed with density functional theory in VASP, a plane-wave PAW code, using rVV10, a nonlocal van der Waals functional, with spin. DFT starts from a learned potential's guess (PET-MAD or PET-OMat) where that lies near the starting structure, and from the starting structure too where the guess goes far. A few collinear magnetic orders are tried wherever a moment survives, and the relaxation keeps the starting symmetry unless such an order lowers it. All this is at 0 K, for perfectly ordered crystals, without zero-point energy, spin–orbit coupling or a Hubbard U. VASP gives the energies, forces and stresses, and our own optimiser moves the atoms and the cell, with the stress corrected for the finite cutoff."}, "structure": {"origin_choice": 2, "cell": {"a": 8.457}, "sites": [["Li", "8a", 0.125, 0.125, 0.125], ["Ti", "16d", 0.5, 0.5, 0.5], ["O", "32e", 0.2619, 0.2619, 0.2619]], "relaxed_in": "rVV10", "starting_structure": "a measured one from the Crystallography Open Database", "before_relaxation": {"space_group": "Fd-3m", "origin_choice": 2, "cell": {"a": 8.391}, "sites": [["Li", "8a", 0.125, 0.125, 0.125], ["Ti", "16d", 0.5, 0.5, 0.5], ["O", "32e", 0.265, 0.265, 0.265]]}}, "values": {"volume_Å3_per_atom": 10.8, "density_g_per_cm3": 3.66, "formation_energy_eV_per_atom": -3.041, "band_gap_eV": 0.0, "magnetic_order": "none"}, "measured": ["Measured at an unlisted temperature: a = 8.391 Å (Deschanvres et al., Materials Research Bulletin, 1971; COD 1001100). The relaxed volume is 2.4% larger. In the measured cell, the relaxed fractional coordinates put every atom within 0.05 Å of its measured place."], "notes_on_the_results": {"notes": ["Relaxed LiTi₂O₄: space group Fd-3m, 14 atoms in the primitive cell, 10.80 Å³ per atom, 3.66 g/cm³", "Neighbours: Li has 4 O at 2.01 Å [LiO₄ tetrahedron]. Ti has 6 O at 2.02 Å [TiO₆ octahedron, angles 84 to 96°]. O has 1 Li at 2.01 Å and 3 Ti at 2.02 Å. The shortest Ti–Ti distance is 2.99 Å, Li–Ti 3.51 Å and Li–Li 3.66 Å.", "Formation energy: −3.041 eV per atom, from bcc Li (space group Im-3m), hcp Ti (space group P6_3/mmc) and O₂ molecules.", "Magnetism: no moments. No lower state came from starting with parallel or opposed spins.", "Band gap (rVV10): none, so it is a metal. The density of states at the Fermi level, averaged over about 0.1 eV, is 0.46 per eV per atom."]}, "run_times": {"this_calculation": ["VASP, rVV10 single point, 6 runs (14 atoms): from 34 s (108 k-points, light settings) to 98 s (3×3×3 k-mesh, spin-polarised, light settings) on 16 vCPUs, summing to 6.8 min.", "VASP, rVV10 single point, 2 runs (28 atoms, 54 k-points, spin-polarised, light settings): 96 s to 3.3 min each on 32 vCPUs (AMD EPYC).", "The learned potential PET-OMat, finite-difference Hessian to precondition DFT's relaxation (14 atoms): 10 s on 4 vCPUs (AMD EPYC).", "VASP, rVV10 relaxation (14 atoms, 5×5×5 k-mesh, 3 steps): 2.1 min on 16 vCPUs (Intel Xeon).", "VASP, rVV10 single point with band energies (14 atoms, 7×7×7 k-mesh, bands at 47 k-points): 2.0 min on 16 vCPUs (AMD EPYC).", "Together these used 5.5 vCPU-hours."]}}